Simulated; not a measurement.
{"formula": "BaMg4In8", "space_group": "I4/mmm", "property": "plasma frequency and Fermi velocity", "method": {"name": "r²SCAN", "program": "The DFT code and BoltzTraP2 26.3.1", "known_error": "In our tests on 28 metals, its plasma frequencies missed the measured ones by 13% in the median and were mostly too high, most of all in the magnets Fe and FeSn, at 1.7 and 2.6 times the measured."}, "notes": ["BoltzTraP2 interpolated the bands from 1060 irreducible k-points. The sums over the Fermi surface are at 300 K, without spin–orbit coupling. The plasma frequency is Drude's, unscreened. All electrons are taken to have one mean free path λ, which isn't calculated. Correlations that make electrons heavier are left out."], "structure": {"cell": {"a": 10.334, "c": 6.255}, "sites": [["Ba", "2a", 0, 0, 0], ["Mg", "8f", 0.25, 0.25, 0.25], ["In", "8i", 0.3489, 0, 0], ["In", "8j", 0.2771, 0.5, 0]], "relaxed_in": "r²SCAN", "starting_structure": "a calculated one from the Alexandria database"}, "values": {"plasma_frequency_eV": 5.78, "rms_fermi_velocity_1e5_m_per_s": 9.33, "resistivity_times_mean_free_path_1e-16_ohm_m2": 14.5, "lowest_plasma_frequency_eV": 5.73, "highest_plasma_frequency_eV": 5.88, "resistivity_times_mean_free_path_along_best_axis_1e-16_ohm_m2": 13.3, "resistivity_times_mean_free_path_along_worst_axis_1e-16_ohm_m2": 15.2}, "ground_state": {"method": "r²SCAN", "program": "dft", "energy_above_hull_meV_per_atom": 37, "magnetic_order": "none"}, "notes_on_the_results": {"notes": ["The plasma frequency is 5.73 eV in the ab plane and 5.88 along c, with a root mean square of 5.78. On their own k-mesh, these sums have 0.38 states per eV and atom at the Fermi level.", "The resistivity times λ is 15.2 × 10⁻¹⁶ Ω m² in the ab plane and 13.3 along c, with a harmonic mean of 14.5."]}, "run_times": {"this_property": ["r²SCAN single point with band energies, 9 runs (13 atoms, 160 k-points): from 10 s (bands at 36 k-points) to 64 s (bands at 1,060 k-points) on 16 vCPUs (AMD EPYC), summing to 4.1 min.", "BoltzTraP2, band interpolation and Boltzmann transport, 5 runs (13 atoms, 8 bands): from 9 s (36 irreducible k-points) to 19 s (1,060 irreducible k-points) on 4 vCPUs, summing to 73 s.", "Together these used 70 vCPU-minutes."]}}